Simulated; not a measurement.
{"formula": "Fe2PtAu", "space_group": "Pmmm", "property": "magnetocrystalline anisotropy and orbital moments", "method": {"name": "r²SCAN with spin–orbit coupling, in the projected form, by second variation, summed by tetrahedra", "program": "dft", "known_error": "On 20 ferromagnetic metals in our tests, given their measured structures and orders, it had the measured easy direction for 16 and the anisotropy constant within a factor of two for 10, but another order can reverse its sign. r²SCAN has no unique form for spins that can tilt. On 60 random magnets with small cells, in the DFT code but with smearing, older PAW data and coarser k-meshes, the spin–orbit part in its multicollinear form, which we trust less, differed from the projected form's by a median of 21%, and had the other sign for 6. In the projected form, second variation came within 10% of self-consistent runs for 56 of the 58 of those that had both."}, "notes": ["The anisotropy field is 2K/M, the magnetic hardness is √(K/μ₀M²), and the bound on the energy product is for a coercivity as large as that field.", "With so heavy an element, second variation can be a third off a self-consistent result.", "The anisotropy is for 0 K, and includes the dipolar energy. We haven't tested the orbital moments against measurements.", "The remaining notes are on the crystal's structure and ground state.", "r²SCAN puts the magnetic metals Cr, Fe and Co too low in energy beside many of their compounds, so one that has been made can seem unstable, most of all where that element is among its competing phases.", "r²SCAN can give a metal moments that are too large, or that the real one lacks, and can choose the wrong order."], "structure": {"cell": {"a": 2.75, "b": 3.856, "c": 5.456}, "sites": [["Fe", "2q", 0, 0, 0.2319], ["Pt", "1f", 0.5, 0.5, 0], ["Au", "1h", 0.5, 0.5, 0.5]], "relaxed_in": "r²SCAN", "starting_structure": "a calculated one from the Alexandria database"}, "values": {"anisotropy_constant_MJ_per_m3": 3.34, "anisotropy_energy_meV_per_magnetic_atom": 0.6, "easy_axis": "b", "hard_axis": "a", "direction_is_clear_of_the_k_point_error": true, "anisotropy_field_T": 6.2, "magnetic_hardness_parameter": 1.52, "bound_on_the_energy_product_kJ_per_m3": 363, "spin_magnetisation_T": 1.35, "orbital_moments_μB": {"spins along b": {"Fe": 0.066, "Pt": 0.086, "Au": 0.032}, "spins along c": {"Fe": 0.058, "Pt": 0.083, "Au": 0.037}}}, "ground_state": {"method": "r²SCAN", "program": "dft", "energy_above_hull_meV_per_atom": 64, "magnetic_order": "ferromagnetic"}, "notes_on_the_results": {"notes": ["Spin–orbit coupling is added to the collinear state by second variation. In r²SCAN the spin moments within atomic spheres are Fe 3.22, Pt 0.40, Au 0.09 μB. The magnetic atoms are taken to be those of Fe.", "The easiest direction is b. Spins along c cost 0.60 meV per magnetic atom more, and along a, the hardest, 0.99. The barrier between the first two is K = 3.34 MJ/m³, to within about 0.21 from the k-points and how they are summed.", "In meV per magnetic atom, the energy along c less that along b is made of +0.59 from spin–orbit coupling in second variation with smearing, +0.07 from removing the smearing and −0.05 from the dipolar fields between the atoms (without a sample's shape). Half the change in each element's spin–orbit energy is Fe +0.08, Pt +0.38, Au +0.04. That splits what two elements cause together equally between them, and would add up to the first part if second order were exact.", "Orbital moments are means over a site's atoms, projected on orthogonalised (Löwdin) atomic orbitals, in second variation, and positive where parallel to the atom's spin.", "The dipolar part is summed over the spin density of the run without spin–orbit coupling. It leaves out each atom's field on itself, taking an atom to be all the points that lie nearest to it.", "In its projected form, r²SCAN sees the spin density only along the direction that is being tested, so a tilt of the spins away from that direction has no exchange field.", "The finest k-mesh has 24,192 points. The directions' energies are summed on it by tetrahedra, which have no smearing but converge more slowly with the k-mesh. The density, the spin and orbital moments and the elements' shares have a Gaussian smearing of 0.1 eV. The PAW data and the cutoff, of 627 eV, are the defaults of the DFT code."]}, "run_times": {"this_property": ["r²SCAN single point (4 atoms, 896 k-points, spin-polarised): 28 s on 4 vCPUs (Intel Xeon).", "NumPy and SciPy, dipolar sum over the spin density: 3 s on 4 vCPUs (Intel Xeon).", "r²SCAN single point with force-theorem magnetic anisotropy, continued from the converged state, 2 runs (4 atoms, 896 k-points, spin-polarised): 4.1 min (7,168-point k-mesh for the non-self-consistent bands) and 8.4 min (24,192-point k-mesh for the non-self-consistent bands) on 4 vCPUs (Intel Xeon).", "Together these used 52 vCPU-minutes."]}}